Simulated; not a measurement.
{"formula": "C13H11ClN2O7", "space_group": "P-1", "property": "refractive index and optical absorption", "method": {"name": "r²SCAN+rVV10 by independent particles, moved to HSE06's gap, without excitons, local fields, phonons or spin–orbit coupling", "program": "dft", "known_error": "In our tests on three crystals of molecules or rare-gas atoms the refractive index was 6 to 9% too high, partly because their relaxed cells are denser than the measured ones."}, "notes": ["Local fields, which are strong in a molecule or a molecular ion, would lower the index most along its bonds, and can halve the birefringence, though they hardly changed a carbonate's.", "The onsets rest on HSE06's gap, which is too narrow in such crystals, and leave out excitons, which lower a real edge and so take back much of that error, or reverse it. In our two tests, that gap lay 0.3 and 0.4 eV above the measured edge of absorption.", "Coordinates of k are in the reciprocal axes of the conventional cell.", "The remaining notes are on the crystal's structure and ground state.", "In a crystal of molecules, the gap in r²SCAN+rVV10 was typically 35 to 45% narrower than by G₀W₀ in our tests."], "values": {"refractive_index_at_long_wavelengths": 1.75, "electronic_permittivity": 3.05, "refractive_index_at_589_nm": 1.8, "refractive_index_at_589_nm_by_polarisation": {"at 25° from a": 1.63, "at 37° from b": 1.82, "at 4° from c": 1.93}, "birefringence_at_long_wavelengths": 0.258, "birefringence_at_589_nm": 0.303, "abbe_number": 19, "onset_of_direct_absorption_at_1_per_μm_eV": 3.79, "onset_above_band_gap_eV": 0.06, "onset_of_direct_absorption_at_10_per_μm_eV": 4.09, "direct_absorption_at_589_nm_per_μm": 0, "efficiency_of_an_ideal_solar_cell_0.5_μm_thick_by_direct_absorption_percent": 0.3}, "structure": {"cell": {"a": 7.755, "b": 7.858, "c": 12.554, "alpha": 105.5, "beta": 105.53, "gamma": 98.63}, "sites": [["C", "2i", 0.1191, 0.331, 0.3982], ["C", "2i", 0.1349, 0.7164, 0.2089], ["C", "2i", 0.1493, 0.4045, 0.2244], ["C", "2i", 0.1633, 0.8443, 0.1548], ["C", "2i", 0.1607, 0.369, 0.5175], ["C", "2i", 0.178, 0.5499, 0.1702], ["C", "2i", 0.1994, 0.4547, 0.353], ["C", "2i", 0.2433, 0.5145, 0.0756], ["C", "2i", 0.2731, 0.6481, 0.0261], ["C", "2i", 0.2759, 0.9538, 0.0165], ["C", "2i", 0.2883, 0.5298, 0.5896], ["C", "2i", 0.3266, 0.6162, 0.428], ["C", "2i", 0.3741, 0.6534, 0.5479], ["H", "2i", 0.0214, 0.2065, 0.3393], ["H", "2i", 0.0751, 0.7475, 0.2782], ["H", "2i", 0.0998, 0.2754, 0.5544], ["H", "2i", 0.1316, 0.9761, 0.1795], ["H", "2i", 0.1717, 0.032, 0.0159], ["H", "2i", 0.2748, 0.3856, 0.0415], ["H", "2i", 0.2756, 0.8925, 0.928], ["H", "2i", 0.3255, 0.6296, 0.9532], ["H", "2i", 0.3929, 0.7101, 0.3935], ["H", "2i", 0.4102, 0.0418, 0.0721], ["H", "2i", 0.4721, 0.7765, 0.6086], ["O", "2i", 0.0849, 0.2471, 0.1605], ["O", "2i", 0.105, 0.0769, 0.6693], ["O", "2i", 0.2099, 0.5237, 0.7528], ["O", "2i", 0.2963, 0.2264, 0.8658], ["O", "2i", 0.336, 0.9467, 0.7586], ["O", "2i", 0.4195, 0.2121, 0.7108], ["O", "2i", 0.4913, 0.6522, 0.7774], ["N", "2i", 0.2344, 0.8097, 0.0666], ["N", "2i", 0.3334, 0.5714, 0.7156], ["Cl", "2i", 0.2892, 0.1161, 0.7511]], "relaxed_in": "r²SCAN+rVV10", "starting_structure": "a measured one from the Crystallography Open Database"}, "ground_state": {"method": "r²SCAN+rVV10", "program": "dft", "energy_above_hull_meV_per_atom": 565, "magnetic_order": "none"}, "notes_on_the_results": {"notes": ["Every transition is moved up by 1.08 eV, which makes the least direct gap 3.77 eV, as in HSE06. The band gap in HSE06 is 3.72 eV, and without phonons nothing is absorbed between the two.", "The transition across r²SCAN+rVV10's least direct gap, at a point near k = (0.09, −0.35, 0.22), is forbidden or nearly so: its Kane energy 2|p|²/m is under 0.01 eV. The first transition at that point whose mean Kane energy is 1 eV or more lies 1.66 eV higher.", "Some polarisation reaches 1 per μm at 3.78 eV, and at 3.87 eV all of them do, a spread of 0.09 eV. The first polarisation lies nearly perpendicular to the ab plane and the last at 15° from a, 89° apart.", "Up to 11 eV, the mean ε₂, smoothed by 0.1 eV, has 7 peaks, of which the lowest in energy and the most prominent are 2.5 at 4.3 eV, 3.0 at 5.5 eV, 2.8 at 6.1 eV and 3.9 at 6.7 eV."]}, "run_times": {"this_property": ["HSE06 single point with band energies (68 atoms, 18 k-points, bands at 7 k-points): 61 s on 32 vCPUs (Intel Xeon).", "r²SCAN+rVV10 single point with independent-particle optics (68 atoms, 36 k-points, 18-point k-mesh for the optics, 288 bands, k·p interpolation between the k-points): 44 s on 16 vCPUs (AMD EPYC).", "r²SCAN+rVV10 single point with independent-particle optics (68 atoms, 36 k-points, 1 k-point for the optics, 96 empty bands): 44 s on 16 vCPUs (AMD EPYC).", "Together these used 56 vCPU-minutes."]}}